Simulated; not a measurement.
{"material": "amorphous Hf₃₅Te₆₅ oxide", "family": "optical oxide films and glasses", "design": {"base": "Te", "second": "Hf", "second_percent": 35, "third": null, "third_percent": 0, "fourth": null, "fourth_percent": 0}, "nominal_atomic_percent": {"Hf": 11.67, "O": 66.67, "Te": 21.67}, "method": "One cell of this glass, which learned potentials quenched from the melt and DFT then relaxed. One cell's values scatter about the glass's. Springs kept the hot anions from pairing. So fast a quench leaves more disorder than a real glass has, and the composition may really crystallise or unmix. VASP then calculated the cells in r²SCAN+rVV10 at one k-point, without spin. A cell counts as relaxed if no force is over 0.15 eV/Å. A learned potential proposes how the ions follow a strain or a field, and directions in which it slides are pinned. That can leave one cell's modulus a fifth too high. The moduli are Voigt's averages, an upper bound. Neighbours are counted within 1.32 times the cation's usual distance to its three nearest anions, and their means are over the cations. The mean bond length averages each kind of bond's median. The formation energy is from the elements' crystals and molecules, whose runs had their own cutoff and k-meshes, with no correction. The electrons' responses are plain r²SCAN's. The spectrum is of independent electrons on a finer mesh, with the empty bands raised by HSE06's shift. Tauc's line is fitted where α is 30,000 to 200,000 per cm, and no gap is given where it ends well below the cells' lowest transitions. The index is at 633 nm, from ε∞ in a finite field, with that spectrum's dispersion.", "check_against_measurements": {"summary": "Against measurements on dense films and bulk glasses of oxides and oxynitrides, this method's mean error, and its root-mean-square error in a change, were: density 1% low and 5% (45 cases); Young's modulus 18% low and 21% (29 cases); index 1% high and 3% (34 cases); dielectric constant κ 3% low and 37% (76 cases); Tauc gap 13% low and 23% (31 cases, and 1 with no value). Over amorphous materials of all sorts, they were 1% high and 2% for 50 bond lengths, and 1% high and 13% for 53 coordination numbers. No formation energy or thermal conductivity was compared.", "properties": {"density": {"bar": "met", "least_change_taken_as_resolved": "12%"}, "Young's modulus": {"bar": "missed, with an error in a change of 21% (23% among films), against a bar of 11% and 64% for predicting no change", "least_change_taken_as_resolved": "26%"}, "refractive index": {"bar": "missed, with an error in a change of 4.1% among films, against a bar of 3.5% and 19% for predicting no change", "least_change_taken_as_resolved": "7%"}, "dielectric constant κ": {"bar": "missed, with an error in a change of 37% (45% among films), against a bar of 15% and 90% for predicting no change", "least_change_taken_as_resolved": "57%"}, "Tauc gap": {"bar": "missed, with an error in a change of 23%, against a bar of 9% and 39% for predicting no change", "least_change_taken_as_resolved": "26%"}, "mean bond length": {"bar": "missed, with an error in a change of 2.7% among films, against a bar of 2% and 22% for predicting no change", "least_change_taken_as_resolved": "4%"}, "mean coordination number": {"bar": "missed, with an error in a change of 13% (15% among films), against a bar of 10% and 69% for predicting no change", "least_change_taken_as_resolved": "17%"}}}, "atoms_in_the_cell": {"Hf": 12, "O": 68, "Te": 22}, "density_g_per_cm3": 6.612, "youngs_modulus_gpa": 67.315, "mean_coordination": 5.0, "mean_bond_length_angstrom": 2.042, "formation_energy_ev_per_atom": -2.025, "static_dielectric_constant": 18.647, "refractive_index": 2.127, "tauc_gap_ev": 3.487, "bulk_modulus_gpa": 52.287, "shear_modulus_gpa": 26.184, "electronic_dielectric_constant": 4.301, "hse06_gap_between_levels_at_gamma_ev": 3.512, "failures": [], "structure_from_the_learned_potential": {"cubic_cell_side_angstrom": 11.443, "positions_angstrom": {"Hf": [[8.226, 5.833, 0.98], [8.83, 0.295, 2.426], [6.545, 4.953, 7.704], [0.729, 2.907, 5.098], [9.052, 8.117, 4.113], [6.359, 8.683, 2.095], [10.486, 3.471, 1.649], [7.091, 8.395, 7.309], [9.38, 5.126, 6.372], [11.357, 5.932, 3.441], [3.247, 7.118, 3.666], [7.014, 10.532, 4.848]], "O": [[1.348, 7.0, 9.327], [10.689, 0.757, 9.602], [0.17, 9.002, 7.746], [1.749, 0.909, 9.284], [8.747, 4.44, 8.412], [7.847, 10.449, 6.805], [8.961, 0.301, 0.38], [0.615, 5.672, 1.373], [3.55, 7.434, 5.74], [0.675, 0.916, 5.209], [4.677, 0.438, 0.833], [9.563, 4.39, 11.343], [9.862, 3.201, 5.331], [4.704, 3.068, 11.134], [6.581, 0.365, 10.298], [6.832, 0.742, 2.524], [2.022, 5.467, 3.808], [3.178, 9.257, 4.019], [10.588, 7.821, 2.857], [4.431, 5.005, 3.874], [5.648, 7.021, 7.762], [0.814, 7.292, 4.963], [7.403, 8.484, 5.268], [8.439, 2.199, 9.927], [7.144, 4.896, 11.005], [8.355, 1.748, 6.873], [5.623, 9.969, 3.552], [0.226, 3.692, 3.221], [2.902, 1.063, 6.907], [9.112, 8.516, 7.796], [6.01, 2.804, 7.861], [8.096, 9.761, 3.071], [7.89, 6.413, 7.088], [8.647, 0.453, 4.527], [4.285, 7.266, 10.391], [9.434, 7.217, 0.078], [6.952, 9.673, 0.426], [3.576, 8.704, 8.169], [10.72, 11.008, 2.329], [10.111, 9.41, 5.298], [2.586, 2.66, 4.146], [2.194, 4.056, 6.29], [6.684, 9.298, 9.121], [4.389, 9.238, 1.527], [7.573, 4.186, 5.975], [1.759, 7.867, 2.414], [9.661, 5.181, 2.329], [10.92, 6.258, 7.465], [5.272, 7.267, 3.266], [0.359, 2.464, 7.22], [9.877, 9.687, 10.286], [2.017, 10.66, 1.819], [6.745, 4.775, 2.225], [7.748, 7.152, 2.754], [3.292, 3.293, 8.662], [11.255, 2.421, 0.08], [5.277, 5.196, 9.337], [6.128, 0.87, 5.659], [2.328, 2.088, 11.349], [4.77, 4.848, 6.747], [0.2, 9.035, 0.813], [6.434, 7.061, 0.622], [0.019, 4.915, 5.537], [4.776, 2.577, 2.666], [9.272, 2.236, 2.494], [5.425, 9.635, 6.335], [9.529, 6.286, 4.763], [3.41, 6.227, 1.608]], "Te": [[1.283, 6.109, 6.375], [1.065, 0.72, 7.169], [5.363, 5.565, 11.262], [6.337, 5.731, 3.77], [11.076, 7.596, 8.942], [9.703, 9.007, 0.584], [9.828, 3.475, 9.664], [3.85, 10.658, 2.695], [3.839, 3.141, 6.759], [3.91, 6.79, 8.582], [1.876, 6.923, 0.731], [5.708, 10.133, 10.509], [9.915, 10.051, 7.038], [8.176, 2.396, 4.987], [3.565, 9.291, 6.285], [3.196, 3.84, 2.829], [5.875, 1.867, 1.247], [3.705, 1.917, 10.014], [0.757, 0.848, 10.951], [6.676, 1.043, 7.489], [0.613, 9.689, 2.733], [8.833, 0.207, 9.973]]}}, "structure_relaxed_by_dft": {"cubic_cell_side_angstrom": 11.488, "positions_angstrom": {"Hf": [[8.259, 5.847, 0.997], [8.893, 0.306, 2.441], [6.569, 4.95, 7.706], [0.713, 2.938, 5.13], [9.076, 8.146, 4.127], [6.379, 8.707, 2.096], [10.563, 3.512, 1.652], [7.113, 8.417, 7.319], [9.425, 5.156, 6.392], [11.399, 5.951, 3.472], [3.256, 7.125, 3.659], [7.028, 10.585, 4.845]], "O": [[1.336, 7.069, 9.279], [10.729, 0.805, 9.726], [0.127, 9.068, 7.759], [1.718, 1.052, 9.313], [8.792, 4.484, 8.465], [7.859, 10.481, 6.809], [8.942, 0.305, 0.396], [0.621, 5.645, 1.397], [3.578, 7.46, 5.735], [0.632, 0.961, 5.27], [4.752, 0.421, 0.89], [9.592, 4.386, 11.394], [9.904, 3.212, 5.346], [4.797, 3.051, 11.129], [6.621, 0.322, 10.317], [6.88, 0.759, 2.605], [2.034, 5.484, 3.823], [3.18, 9.253, 3.991], [10.623, 7.846, 2.873], [4.453, 5.023, 3.87], [5.667, 7.041, 7.76], [0.823, 7.295, 4.99], [7.431, 8.522, 5.273], [8.472, 2.215, 9.976], [7.168, 4.911, 11.076], [8.396, 1.736, 6.893], [5.633, 9.996, 3.555], [0.2, 3.743, 3.27], [2.82, 1.172, 6.93], [9.134, 8.566, 7.799], [6.094, 2.815, 7.891], [8.118, 9.802, 3.088], [7.915, 6.427, 7.084], [8.699, 0.46, 4.551], [4.314, 7.286, 10.41], [9.427, 7.254, 0.076], [6.965, 9.677, 0.414], [3.603, 8.703, 8.159], [10.745, 10.991, 2.329], [10.138, 9.428, 5.317], [2.586, 2.7, 4.168], [2.201, 4.08, 6.315], [6.701, 9.301, 9.142], [4.404, 9.249, 1.534], [7.631, 4.182, 6.009], [1.723, 7.846, 2.415], [9.706, 5.218, 2.333], [10.941, 6.331, 7.476], [5.293, 7.28, 3.271], [0.303, 2.539, 7.268], [9.875, 9.742, 10.341], [2.015, 10.635, 1.829], [6.776, 4.802, 2.249], [7.767, 7.183, 2.758], [3.339, 3.332, 8.702], [11.418, 2.451, 0.15], [5.35, 5.251, 9.373], [6.179, 0.884, 5.685], [2.437, 2.047, 11.41], [4.786, 4.848, 6.782], [0.17, 9.03, 0.814], [6.436, 7.07, 0.626], [0.015, 4.945, 5.588], [4.793, 2.587, 2.686], [9.367, 2.235, 2.475], [5.442, 9.652, 6.346], [9.561, 6.302, 4.77], [3.413, 6.264, 1.613]], "Te": [[1.266, 6.147, 6.421], [1.0, 0.797, 7.241], [5.394, 5.586, 11.292], [6.353, 5.757, 3.782], [11.106, 7.661, 8.946], [9.728, 9.034, 0.581], [9.836, 3.496, 9.703], [3.847, 10.646, 2.699], [3.819, 3.16, 6.789], [3.959, 6.803, 8.609], [1.863, 6.903, 0.747], [5.754, 10.153, 10.528], [9.919, 10.107, 7.039], [8.225, 2.398, 5.02], [3.589, 9.292, 6.299], [3.223, 3.841, 2.849], [5.917, 1.847, 1.31], [3.77, 1.941, 10.03], [0.821, 0.889, 11.006], [6.713, 1.058, 7.51], [0.598, 9.68, 2.731], [8.888, 0.226, 10.033]]}}, "run_times": ["melt and quench on the learned potential PET-MAD-S 1.6 (with VASP's single points, to correct its pressure), 6 runs (99 to 102 atoms): 7,448 to 8,954 s each on 4 vCPUs (AMD EPYC).", "r²SCAN+rVV10 relaxation in VASP, 6 runs (99 to 102 atoms): 365 to 1,211 s each on 16 vCPUs (AMD EPYC, Intel Xeon).", "r²SCAN response to a field in VASP, 4 runs (99 to 102 atoms): 797 to 2,673 s each on 16 vCPUs (AMD EPYC, Intel Xeon).", "r²SCAN+rVV10 force constants in VASP, 4 runs (99 to 102 atoms): 390 to 712 s each on 16 vCPUs (AMD EPYC, Intel Xeon).", "r²SCAN+rVV10 elastic constants in VASP, 6 runs (99 to 102 atoms): 799 to 1,484 s each on 16 vCPUs (AMD EPYC, Intel Xeon).", "HSE06 levels in VASP, 4 runs (99 to 102 atoms): 180 to 331 s each on 16 vCPUs (AMD EPYC, Intel Xeon).", "r²SCAN optical spectrum in VASP, 4 runs (99 to 102 atoms): 568 to 1,104 s each on 16 vCPUs (AMD EPYC)."]}